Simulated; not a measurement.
{"formula": "ZnGeN2", "space_group": "Pna2_1", "property": "the gap in a hybrid made for molecules, with unscreened exchange at long range", "method": {"name": "a long-range corrected hybrid, starting from the crystal as relaxed in r²SCAN", "program": "dft", "settings": {"hybrid": "CAM-B3LYP"}, "run_in": "CAM-B3LYP", "as_run": ["The DFT code calculated the crystal as relaxed in r²SCAN, with no atom moved, in CAM-B3LYP, which has 19% exact exchange at short range and 65% at long range, with parameters fitted to molecules."], "in_general": "CAM-B3LYP (Yanai et al., 2004) and LC-ωPBE (Vydrov and Scuseria, 2006) lack a crystal's screening. Spin–orbit coupling and zero-point motion are left out. Allowing for those, in our tests CAM-B3LYP's gaps were 1 to 3 eV too wide in semiconductors and main-group oxides, and LC-ωPBE's 4 to 5, reaching 5 and 7 with partly filled d shells. CAM-B3LYP was within about 1 eV in alkali halides and alkaline-earth fluorides. The DFT code gives the levels and the moments. Our own scripts find the band edges, taking levels between the k-mesh's points from a like hybrid of shorter range."}, "notes": ["The DFT code calculated the crystal as relaxed in r²SCAN, with no atom moved, in CAM-B3LYP, which has 19% exact exchange at short range and 65% at long range, with parameters fitted to molecules."], "structure": {"cell": {"a": 5.447, "b": 6.425, "c": 5.188}, "sites": [["Zn", "4a", 0.0837, 0.1246, 0], ["Ge", "4a", 0.0767, 0.6254, 0.0008], ["N", "4a", 0.0661, 0.61, 0.3595], ["N", "4a", 0.0979, 0.1403, 0.3929]], "relaxed_in": "r²SCAN", "starting_structure": "a measured one from the Crystallography Open Database"}, "values": {"band_gap_by_CAM-B3LYP_in_eV": 6.3}, "notes_on_the_results": {"notes": ["Band gap (CAM-B3LYP): 6.30 eV, direct, at Γ. r²SCAN's own gap is 2.30 eV, and direct."]}, "run_times": {"this_calculation": ["CAM-B3LYP single point (16 atoms, 54 k-points): 27 s on 16 vCPUs (AMD EPYC).", "The DFT code, double-range-separated hybrid single point with band energies (16 atoms, 54 k-points, bands at 3 k-points): 50 s on 16 vCPUs (AMD EPYC).", "Together these used 21 vCPU-minutes."]}}